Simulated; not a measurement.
{"formula": "Sr6SbP3", "space_group": "P2_1/m", "property": "Mössbauer parameters", "of": {"nucleus": "121Sb"}, "method": {"name": "r²SCAN+rVV10", "program": "dft", "known_error": "In our tests its isomer shifts missed 16 measured ones by 0.5 mm/s on average, and its quadrupole couplings missed 83 measured ones of various elements, three of them Sb's, by 10% in the median."}, "notes": ["The parameters are for atoms at rest. Velocities are for the γ ray of 37.13 keV. The coupling is eQVzz, for the ground level's tabulated quadrupole moment Q of −543 mb (Stone, IAEA, INDC(NDS)-0833, 2021).", "The isomer shift is against InSb, from the density at the nucleus by a straight line that is fitted to the measured shifts of 16 sites. In our tests that line put InSb itself at +0.47 mm/s, and not at zero. How well it ranks similar crystals hasn't been tested.", "Spin–orbit coupling is left out, which can move the gradients at and beside Sb. In our tests it moved some heavy elements' by next to nothing, and Bi's in Bi₂Se₃ by over half.", "Where the asymmetry is near 1, the signs and Vzz's axis say little.", "The remaining notes are on the crystal's structure and ground state.", "Without spin–orbit coupling, a narrow gap in r²SCAN+rVV10 of a compound of Sb, Te, Hg or Tl can be too wide as well as too narrow."], "structure": {"cell": {"a": 12.219, "b": 4.603, "c": 12.625, "beta": 106.86}, "sites": [["Sr", "2e", 0.0344, 0.25, 0.399], ["Sr", "2e", 0.099, 0.25, 0.941], ["Sr", "2e", 0.3787, 0.25, 0.5472], ["Sr", "2e", 0.5776, 0.25, 0.9104], ["Sr", "2e", 0.7015, 0.25, 0.2364], ["Sr", "2e", 0.7786, 0.25, 0.7253], ["Sb", "2e", 0.4396, 0.25, 0.3001], ["P", "2e", 0.0498, 0.25, 0.1693], ["P", "2e", 0.335, 0.25, 0.9165], ["P", "2e", 0.817, 0.25, 0.4886]], "relaxed_in": "r²SCAN+rVV10", "starting_structure": "a guess, made by putting other elements into another crystal's structure, and relaxing or resizing it with learned potentials"}, "values": {"sites": {"Sb": {"isomer_shift_mm_per_s": 1.48, "quadrupole_coupling_mm_per_s": 1.94, "Vzz_1e21_V_per_m2": -4.43, "asymmetry": 0.81, "Vzz_axis": "along b"}}}, "ground_state": {"method": "r²SCAN+rVV10", "program": "dft", "energy_above_hull_meV_per_atom": 2, "magnetic_order": "none"}, "notes_on_the_results": {"notes": ["By Löwdin's projections, Sb's valence shell holds 1.47 s and 4.06 p electrons, of which the p orbital along the axis of Vzz holds 1.37 electrons, and the two across it 1.35 each on average. These counts move charge from anions to cations, so they compare only between sites with like neighbours, and to about 0.03 electron. In our tests an imbalance of under 0.2 electron followed the gradient poorly. In a few test crystals an s electron was worth about −19 mm/s of shift, and a p electron +1."]}, "run_times": {"this_property": ["r²SCAN+rVV10 single point with electric field gradients (20 atoms, 60 k-points): 15 s on 16 vCPUs (AMD EPYC).", "r²SCAN+rVV10 single point (20 atoms, 60 k-points): 23 s on 16 vCPUs (AMD EPYC).", "Together these used 10 vCPU-minutes."]}}